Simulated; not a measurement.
{"material": "amorphous Be₀.₅Hf₀.₅O₀.₉₁N₀.₃₉ on monolayer MoS₂", "family": "amorphous insulators on monolayer channels", "design": {"channel": "MoS2", "host": "Hf", "guest": "Be", "share": 0.5, "nitrogen": 0.3}, "what": "one periodic stack of amorphous Be₀.₅Hf₀.₅O₀.₉₁N₀.₃₉ and monolayer MoS₂, with two interfaces", "formula": "Be29Hf29Mo12H8N24O55S24", "method": "A stack is periodic, with one perfect trigonal prismatic sheet of 12 formula units between the two faces of a film of the insulator. The film was melted and quenched alone by the learned potential PET-MAD, with every mass set to 25 u, and four hydrogens on each face, which extra anions balance (two H₂O in an oxide). Restraints kept it within 21 Å, the anions apart, and each hydrogen on an anion near its face. That potential, with D3's dispersion, laid the sheet on the film and set the stack's height. Then r²SCAN+rVV10 relaxed its atoms for up to about eight steps at Γ, and r²SCAN at one other k-point lined up the sheet and the film's middle by the potentials at their atoms. The insulator's edges are medians over 6 cells of the glass alone, which PET-MAD quenched and r²SCAN relaxed. They are from PBE0 with 1/ε∞ of exact exchange, in one snapshot of PET-MAD's zero-point and 300 K vibrations. The sheet is cut from the 2H crystal, as r²SCAN+rVV10 relaxes that. Its edges are the free sheet's in HSE06, each moved as spin–orbit coupling moves r²SCAN's. The code is our DFT code, but for the crystal, the spin–orbit shifts and the glass's ε∞, which are VASP's.", "check_against_measurements": {"summary": "This method failed its check, against 20 barriers for holes by photoemission on MoS₂ and WS₂ of one or more layers. A change of insulator was 1.31 eV off (root mean square), where 0.5 was allowed and predicting no change gives 1.28. The values were 1.0 eV off, and the worst, one each of TiO₂ and ZnO, 2.5 eV. Three changes of channel on silica were 0.95 eV off, against 0.57. Six conduction edges by internal photoemission were from 0.4 eV too low to 1.4 eV too high. These figures are from before hydrogen was tethered to the anions in the melt. The channel's gap, which the barrier for electrons subtracts, is unchecked, as are the density, the permittivity and the bonds.", "properties": {}}, "caveats": ["The barriers rest on the dipoles of the film's faces, which the potential and the assumed amount of hydrogen set, and the standard errors leave that out. The potential feels no long-range field, and nothing keeps a film unpolarised. So a stack's barriers are for the film's middle, between faces whose own can differ by 2 eV. An insulator that is grown on a sheet may meet it quite differently, and its screening of the sheet's gap isn't included.", "A stack has a gap if r²SCAN gives it over 0.3 eV at its one k-point. The others are averaged in, and the mean is unsound if they are the majority.", "By our own rule, a cell is partly crystallised if its cations' strongest Bragg peak is over half a perfect crystal's. Glassy ones have 0.15 to 0.4 of it, and some lie between.", "The hybrid's gaps of these glasses can miss those of real films by about 2 eV either way. Silica's is 9.9 eV against a measured 8.9 (Afanas'ev and Stesmans, 2000).", "The quick quench leaves defects in some films, such as molecules of water, or silicon with under four anions."], "against_photoemission": "This very pair wasn't compared. In the check's Hf₀.₆₄Al₀.₃₆O₁.₈₂ on multilayer MoS₂, the barrier for holes is 0.34 eV below one group's measured value. In the check's HfO₂ on multilayer MoS₂, the barrier for holes is 0.19 eV above the median of 2 series of measurements (whose values span 0.2 eV). Nitrogen moves the valence edge, and this design may miss by another amount.", "this_stack": {"electron_barrier_ev": 2.077, "hole_barrier_ev": 0.619, "r2scan_gap_at_one_k_point_ev": 1.198}, "mean_of_all_stacks": {"electron_barrier_ev": 2.311, "hole_barrier_ev": 0.383, "percent_with_a_gap": 100.0}, "partly_crystallised": false, "strongest_bragg_peak_of_the_cations": 0.156, "closest_pair_across_without_hydrogen": {"atoms": "S–Be", "angstrom": 2.55}, "hydrogens_on_no_anion": 0, "oxygens_with_two_or_more_hydrogens": 0, "quench_ps": 14.1, "structure_from_learned_potential": {"lattice_angstrom": [[11.0, 0.0, 0.0], [-5.5, 9.526, 0.0], [0.0, 0.0, 23.302]], "sites_fractional": [["Mo", 0.2168, 0.6841, 0.0625], ["S", 0.8808, 0.3481, 0.9963], ["S", 0.8829, 0.3517, 0.1292], ["Mo", 0.3841, 0.0187, 0.0629], ["S", 0.0506, 0.6843, 0.995], ["S", 0.0504, 0.6852, 0.1275], ["Mo", 0.2171, 0.183, 0.0616], ["S", 0.8828, 0.8528, 0.9957], ["S", 0.8842, 0.8502, 0.1286], ["Mo", 0.3833, 0.5182, 0.0618], ["S", 0.0463, 0.18, 0.997], ["S", 0.051, 0.1845, 0.1289], ["Mo", 0.5497, 0.8512, 0.0635], ["S", 0.2159, 0.5175, 0.9957], ["S", 0.2165, 0.5173, 0.129], ["Mo", 0.5509, 0.3506, 0.0611], ["S", 0.2188, 0.0174, 0.9955], ["S", 0.2163, 0.0179, 0.1289], ["Mo", 0.7164, 0.6846, 0.0618], ["S", 0.3854, 0.3518, 0.995], ["S", 0.3839, 0.351, 0.1275], ["Mo", 0.8811, 0.0159, 0.0634], ["S", 0.5496, 0.6858, 0.9953], ["S", 0.5495, 0.683, 0.1294], ["Mo", 0.7149, 0.1831, 0.0631], ["S", 0.3834, 0.8517, 0.997], ["S", 0.3826, 0.8515, 0.1298], ["Mo", 0.8822, 0.5174, 0.0616], ["S", 0.5503, 0.1828, 0.9954], ["S", 0.5503, 0.1865, 0.1292], ["Mo", 0.0505, 0.8519, 0.0615], ["S", 0.717, 0.5189, 0.9944], ["S", 0.7143, 0.5169, 0.1277], ["Mo", 0.0493, 0.3505, 0.0624], ["S", 0.7157, 0.0171, 0.9965], ["S", 0.7157, 0.0178, 0.1305], ["O", 0.0139, 0.4841, 0.3033], ["O", 0.2202, 0.8763, 0.8374], ["O", 0.6139, 0.2598, 0.7175], ["Hf", 0.4501, 0.7618, 0.3476], ["N", 0.1915, 0.1214, 0.272], ["O", 0.0244, 0.3012, 0.6388], ["Be", 0.5572, 0.4042, 0.6091], ["Hf", 0.7499, 0.4945, 0.6998], ["N", 0.4044, 0.6847, 0.7713], ["O", 0.7194, 0.1527, 0.6426], ["Hf", 0.946, 0.2858, 0.4859], ["O", 0.8538, 0.3102, 0.5599], ["Be", 0.944, 0.8874, 0.8505], ["O", 0.7758, 0.7873, 0.2449], ["O", 0.8434, 0.9422, 0.6042], ["O", 0.3379, 0.7014, 0.5481], ["Hf", 0.6612, 0.9351, 0.6361], ["O", 0.8693, 0.7387, 0.8728], ["N", 0.4571, 0.3775, 0.2751], ["Hf", 0.9121, 0.2616, 0.3312], ["O", 0.042, 0.1881, 0.4665], ["O", 0.2941, 0.4656, 0.7002], ["Be", 0.3933, 0.4282, 0.4568], ["Hf", 0.0114, 0.8144, 0.4767], ["O", 0.8398, 0.2398, 0.7571], ["N", 0.5942, 0.364, 0.859], ["Hf", 0.5881, 0.1462, 0.3271], ["Be", 0.2886, 0.0251, 0.436], ["O", 0.5152, 0.0529, 0.8122], ["N", 0.4234, 0.0761, 0.4823], ["Be", 0.8924, 0.6648, 0.3588], ["Be", 0.4719, 0.6843, 0.8347], ["O", 0.8684, 0.5795, 0.2383], ["Be", 0.8788, 0.3015, 0.6253], ["Hf", 0.1606, 0.5237, 0.6559], ["O", 0.1364, 0.1741, 0.7214], ["O", 0.715, 0.6391, 0.7536], ["Hf", 0.7213, 0.5776, 0.8372], ["Be", 0.6666, 0.0223, 0.4279], ["O", 0.8293, 0.5058, 0.7806], ["O", 0.2878, 0.9836, 0.3759], ["Hf", 0.6238, 0.7152, 0.4436], ["Be", 0.0907, 0.3399, 0.8572], ["O", 0.1069, 0.4921, 0.501], ["O", 0.0762, 0.0098, 0.878], ["N", 0.5335, 0.583, 0.842], ["Be", 0.8617, 0.4695, 0.2859], ["Hf", 0.3727, 0.8622, 0.8055], ["N", 0.1274, 0.3683, 0.7856], ["O", 0.4211, 0.3165, 0.4887], ["O", 0.445, 0.5721, 0.489], ["N", 0.9454, 0.7927, 0.3179], ["O", 0.1559, 0.0227, 0.4653], ["Hf", 0.0271, 0.111, 0.6392], ["N", 0.0465, 0.9349, 0.6814], ["O", 0.638, 0.5186, 0.5612], ["O", 0.8456, 0.0291, 0.7009], ["Be", 0.0768, 0.1482, 0.8888], ["Be", 0.3768, 0.9462, 0.2618], ["Be", 0.2377, 0.33, 0.7451], ["O", 0.564, 0.466, 0.6705], ["O", 0.1759, 0.1641, 0.5842], ["O", 0.2334, 0.6835, 0.3671], ["Be", 0.243, 0.5394, 0.7576], ["N", 0.7251, 0.0957, 0.3676], ["N", 0.9366, 0.6424, 0.4228], ["Hf", 0.6451, 0.1776, 0.5482], ["O", 0.3153, 0.5671, 0.3074], ["O", 0.7713, 0.5187, 0.3373], ["O", 0.3299, 0.073, 0.7248], ["O", 0.2214, 0.8477, 0.2594], ["O", 0.9596, 0.1686, 0.859], ["Hf", 0.7662, 0.7351, 0.5683], ["N", 0.8105, 0.7973, 0.4854], ["N", 0.9223, 0.3766, 0.414], ["Be", 0.8588, 0.7135, 0.2583], ["N", 0.279, 0.9552, 0.6072], ["O", 0.6197, 0.7714, 0.6917], ["O", 0.2007, 0.3091, 0.8904], ["Hf", 0.822, 0.8907, 0.3161], ["O", 0.9012, 0.9297, 0.791], ["Be", 0.2733, 0.4235, 0.3397], ["Be", 0.4524, 0.6581, 0.5419], ["O", 0.6368, 0.5288, 0.4404], ["Hf", 0.1548, 0.9375, 0.3124], ["O", 0.0283, 0.0378, 0.369], ["Hf", 0.395, 0.3686, 0.862], ["O", 0.3575, 0.7078, 0.6533], ["Hf", 0.0861, 0.8012, 0.6304], ["Be", 0.0725, 0.0932, 0.4305], ["N", 0.6228, 0.7216, 0.3558], ["Hf", 0.8392, 0.8381, 0.7139], ["N", 0.5236, 0.8507, 0.4347], ["Be", 0.5036, 0.2379, 0.4524], ["Hf", 0.0947, 0.5953, 0.4289], ["N", 0.1287, 0.5887, 0.7302], ["N", 0.5063, 0.2352, 0.597], ["N", 0.1815, 0.7639, 0.4865], ["O", 0.1201, 0.3067, 0.3374], ["N", 0.3924, 0.351, 0.7745], ["O", 0.3369, 0.153, 0.8547], ["O", 0.5086, 0.9364, 0.7023], ["N", 0.0304, 0.4576, 0.8701], ["O", 0.7289, 0.1132, 0.4844], ["N", 0.5593, 0.2798, 0.3831], ["Be", 0.0804, 0.1524, 0.3137], ["N", 0.5208, 0.9625, 0.5794], ["Be", 0.2107, 0.0039, 0.8617], ["Be", 0.3669, 0.2069, 0.2669], ["O", 0.4359, 0.7811, 0.872], ["O", 0.7629, 0.2968, 0.2895], ["Hf", 0.4581, 0.0718, 0.6588], ["O", 0.1025, 0.6282, 0.6009], ["N", 0.916, 0.0967, 0.2812], ["O", 0.3722, 0.4274, 0.3907], ["O", 0.6578, 0.3343, 0.491], ["O", 0.8454, 0.6786, 0.6545], ["Hf", 0.5508, 0.4586, 0.3484], ["O", 0.4348, 0.1096, 0.266], ["Be", 0.1807, 0.0549, 0.7152], ["Hf", 0.9759, 0.4438, 0.7801], ["O", 0.4844, 0.9198, 0.2975], ["O", 0.9846, 0.7962, 0.5612], ["Hf", 0.4949, 0.5527, 0.7407], ["Be", 0.1738, 0.5742, 0.3131], ["Be", 0.4576, 0.7717, 0.7075], ["Hf", 0.4781, 0.2051, 0.789], ["O", 0.8613, 0.4048, 0.672], ["Hf", 0.4023, 0.8809, 0.4942], ["Be", 0.5916, 0.4398, 0.5014], ["O", 0.5917, 0.7542, 0.5741], ["Be", 0.749, 0.2436, 0.7037], ["Be", 0.3828, 0.805, 0.6019], ["Hf", 0.3216, 0.1309, 0.5501], ["Hf", 0.7656, 0.4265, 0.4172], ["Hf", 0.9586, 0.15, 0.7741], ["Be", 0.1685, 0.6363, 0.5369], ["H", 0.1548, 0.111, 0.2311], ["H", 0.9386, 0.6002, 0.2092], ["H", 0.9158, 0.1037, 0.2376], ["H", 0.4392, 0.4304, 0.2437], ["H", 0.4536, 0.8102, 0.9119], ["H", 0.6108, 0.3086, 0.8901], ["H", 0.9526, 0.4239, 0.8999], ["H", 0.1058, 0.5542, 0.8839]]}, "structure_after_r2scan": {"lattice_angstrom": [[11.0, 0.0, 0.0], [-5.5, 9.526, 0.0], [0.0, 0.0, 23.302]], "sites_fractional": [["Mo", 0.2355, 0.6669, 0.064], ["S", 0.8999, 0.3314, 0.9974], ["S", 0.9024, 0.3346, 0.1312], ["Mo", 0.4023, 0.0017, 0.0639], ["S", 0.0692, 0.667, 0.9962], ["S", 0.0691, 0.6673, 0.1297], ["Mo", 0.2348, 0.1662, 0.0618], ["S", 0.9015, 0.8345, 0.9972], ["S", 0.904, 0.8325, 0.1308], ["Mo", 0.4018, 0.501, 0.0628], ["S", 0.0635, 0.1635, 0.9974], ["S", 0.0702, 0.1677, 0.1302], ["Mo", 0.5689, 0.8334, 0.0652], ["S", 0.2348, 0.5018, 0.9964], ["S", 0.2359, 0.5001, 0.1308], ["Mo", 0.5689, 0.3336, 0.0619], ["S", 0.2364, 0.9993, 0.9956], ["S", 0.2349, 0.0018, 0.1301], ["Mo", 0.7354, 0.6669, 0.0638], ["S", 0.4025, 0.335, 0.9947], ["S", 0.4014, 0.3324, 0.1286], ["Mo", 0.9005, 0.9986, 0.0649], ["S", 0.5698, 0.6693, 0.9968], ["S", 0.5679, 0.6647, 0.1313], ["Mo", 0.7348, 0.1661, 0.0645], ["S", 0.4032, 0.8346, 0.9983], ["S", 0.4012, 0.8344, 0.1317], ["Mo", 0.9013, 0.5002, 0.0634], ["S", 0.5697, 0.1656, 0.9961], ["S", 0.5687, 0.169, 0.1307], ["Mo", 0.0694, 0.8343, 0.0629], ["S", 0.7367, 0.5021, 0.9956], ["S", 0.7324, 0.4976, 0.1296], ["Mo", 0.0687, 0.3343, 0.0635], ["S", 0.7343, 0.9989, 0.9977], ["S", 0.7348, 0.9999, 0.1324], ["O", 0.0095, 0.488, 0.3046], ["O", 0.2252, 0.8915, 0.829], ["O", 0.6075, 0.2683, 0.718], ["Hf", 0.4431, 0.7635, 0.3474], ["N", 0.1856, 0.128, 0.2712], ["O", 0.0143, 0.3033, 0.6391], ["Be", 0.5488, 0.4084, 0.6074], ["Hf", 0.7415, 0.4974, 0.6987], ["N", 0.397, 0.6821, 0.7697], ["O", 0.706, 0.1507, 0.6467], ["Hf", 0.9368, 0.287, 0.4873], ["O", 0.8404, 0.3072, 0.5616], ["Be", 0.9433, 0.8926, 0.8504], ["O", 0.7638, 0.7761, 0.2425], ["O", 0.8411, 0.9518, 0.601], ["O", 0.334, 0.6995, 0.5459], ["Hf", 0.6645, 0.9419, 0.6338], ["O", 0.8675, 0.744, 0.8737], ["N", 0.4547, 0.38, 0.2722], ["Hf", 0.9054, 0.2649, 0.3322], ["O", 0.034, 0.191, 0.466], ["O", 0.2832, 0.463, 0.7005], ["Be", 0.3892, 0.4307, 0.4547], ["Hf", 0.0085, 0.8204, 0.4747], ["O", 0.8311, 0.2423, 0.7582], ["N", 0.5949, 0.3756, 0.8579], ["Hf", 0.5819, 0.1501, 0.3254], ["Be", 0.2873, 0.0282, 0.438], ["O", 0.5203, 0.0681, 0.8138], ["N", 0.4228, 0.0807, 0.4832], ["Be", 0.8874, 0.669, 0.3583], ["Be", 0.4681, 0.691, 0.8326], ["O", 0.8883, 0.5936, 0.2368], ["Be", 0.8686, 0.3025, 0.6267], ["Hf", 0.1576, 0.5256, 0.6541], ["O", 0.1272, 0.1763, 0.7222], ["O", 0.7057, 0.6414, 0.7518], ["Hf", 0.7197, 0.587, 0.836], ["Be", 0.6585, 0.0251, 0.4276], ["O", 0.8281, 0.5167, 0.7788], ["O", 0.2819, 0.9838, 0.378], ["Hf", 0.6201, 0.7182, 0.4427], ["Be", 0.0841, 0.3434, 0.8575], ["O", 0.0967, 0.4933, 0.503], ["O", 0.0769, 0.0147, 0.8772], ["N", 0.5307, 0.5899, 0.842], ["Be", 0.8596, 0.4744, 0.2857], ["Hf", 0.3805, 0.8782, 0.7975], ["N", 0.1175, 0.3689, 0.7858], ["O", 0.4174, 0.3203, 0.4864], ["O", 0.4414, 0.5727, 0.4875], ["N", 0.939, 0.7976, 0.3169], ["O", 0.1578, 0.0324, 0.4685], ["Hf", 0.0238, 0.1177, 0.6395], ["N", 0.0385, 0.938, 0.6815], ["O", 0.6328, 0.5225, 0.5596], ["O", 0.842, 0.0332, 0.7003], ["Be", 0.0773, 0.1535, 0.8887], ["Be", 0.3639, 0.9446, 0.2638], ["Be", 0.2288, 0.3311, 0.7458], ["O", 0.5562, 0.4715, 0.6687], ["O", 0.1753, 0.1832, 0.5849], ["O", 0.2294, 0.6823, 0.3687], ["Be", 0.2354, 0.5392, 0.7564], ["N", 0.7155, 0.1013, 0.3673], ["N", 0.9322, 0.6451, 0.4219], ["Hf", 0.6329, 0.1785, 0.5473], ["O", 0.3094, 0.5682, 0.306], ["O", 0.7685, 0.5241, 0.3349], ["O", 0.3233, 0.0833, 0.7253], ["O", 0.2077, 0.846, 0.262], ["O", 0.9574, 0.1718, 0.8602], ["Hf", 0.7633, 0.7385, 0.5673], ["N", 0.8073, 0.8006, 0.484], ["N", 0.9161, 0.3786, 0.4149], ["Be", 0.857, 0.7132, 0.2578], ["N", 0.266, 0.9704, 0.6073], ["O", 0.6153, 0.7862, 0.6917], ["O", 0.1984, 0.3155, 0.8915], ["Hf", 0.8097, 0.8849, 0.3118], ["O", 0.8955, 0.9322, 0.7918], ["Be", 0.2662, 0.426, 0.3395], ["Be", 0.449, 0.6577, 0.54], ["O", 0.6327, 0.5325, 0.4384], ["Hf", 0.1487, 0.9468, 0.3149], ["O", 0.038, 0.0431, 0.3703], ["Hf", 0.3936, 0.3775, 0.8627], ["O", 0.3582, 0.7033, 0.6513], ["Hf", 0.0786, 0.8049, 0.6293], ["Be", 0.0749, 0.1015, 0.4316], ["N", 0.6174, 0.7234, 0.3545], ["Hf", 0.8338, 0.8427, 0.7147], ["N", 0.5171, 0.8515, 0.4338], ["Be", 0.499, 0.242, 0.4516], ["Hf", 0.088, 0.5951, 0.4297], ["N", 0.1234, 0.5891, 0.7278], ["N", 0.4996, 0.2395, 0.5965], ["N", 0.1765, 0.7674, 0.4865], ["O", 0.113, 0.309, 0.3384], ["N", 0.3827, 0.3553, 0.7754], ["O", 0.3386, 0.1626, 0.8576], ["O", 0.4666, 0.9263, 0.7102], ["N", 0.0251, 0.4632, 0.8695], ["O", 0.7204, 0.1132, 0.4845], ["N", 0.5543, 0.2848, 0.3814], ["Be", 0.0745, 0.1549, 0.3148], ["N", 0.5092, 0.9618, 0.5821], ["Be", 0.2125, 0.0119, 0.8587], ["Be", 0.3599, 0.2099, 0.2652], ["O", 0.4482, 0.8021, 0.8662], ["O", 0.7587, 0.301, 0.2884], ["Hf", 0.4445, 0.0734, 0.6582], ["O", 0.103, 0.6372, 0.6007], ["N", 0.9088, 0.0961, 0.283], ["O", 0.369, 0.433, 0.3886], ["O", 0.653, 0.3383, 0.4898], ["O", 0.8394, 0.6837, 0.653], ["Hf", 0.5476, 0.4643, 0.3458], ["O", 0.4232, 0.1085, 0.2656], ["Be", 0.1723, 0.0584, 0.7161], ["Hf", 0.9696, 0.4484, 0.7781], ["O", 0.4752, 0.9194, 0.2968], ["O", 0.9784, 0.7963, 0.559], ["Hf", 0.4855, 0.553, 0.7399], ["Be", 0.1697, 0.5763, 0.3142], ["Be", 0.4486, 0.7715, 0.707], ["Hf", 0.4729, 0.2106, 0.7896], ["O", 0.8532, 0.4064, 0.6728], ["Hf", 0.3963, 0.8823, 0.4942], ["Be", 0.5864, 0.4435, 0.4998], ["O", 0.5884, 0.7581, 0.572], ["Be", 0.7391, 0.2469, 0.7053], ["Be", 0.39, 0.7969, 0.5997], ["Hf", 0.311, 0.1365, 0.5496], ["Hf", 0.7594, 0.4299, 0.4161], ["Hf", 0.9505, 0.1536, 0.7749], ["Be", 0.1637, 0.6397, 0.5371], ["H", 0.146, 0.116, 0.2307], ["H", 0.9887, 0.6398, 0.2296], ["H", 0.9153, 0.111, 0.2397], ["H", 0.4255, 0.4322, 0.2443], ["H", 0.4768, 0.8411, 0.9041], ["H", 0.6096, 0.3141, 0.8866], ["H", 0.9464, 0.4343, 0.8985], ["H", 0.1011, 0.5605, 0.8823]]}, "definitions": "The barrier for holes is the channel's valence edge less the insulator's, and that for electrons is the insulator's conduction edge less the channel's. By our own rule, the glass's valence edge passes over one filled level for every 20 anions, which in oxides usually puts it 0.2 to 0.7 eV under the highest, and with nitrogen can put it further. Its conduction edge passes over up to as many empty levels that are spread over fewer than ten atoms.", "run_times": ["r²SCAN and HSE06 on the channel in our DFT code, 2 runs (3 to 12 atoms): 8 to 30 s each on 16 vCPUs (AMD EPYC, Intel Xeon).", "melt, quench and vibrations of the glass with PET-MAD, 6 runs (120 atoms): 2,384 to 2,789 s each on 4 vCPUs (AMD EPYC).", "r²SCAN relaxation of the glass in our DFT code, 6 runs (120 atoms): 161 to 2,088 s each on 16 vCPUs (AMD EPYC, Intel Xeon).", "levels of the glass in our DFT code, once with HSE06 and twice with dielectric-dependent PBE0, 6 runs (120 atoms): 482 to 999 s each on 16 vCPUs (AMD EPYC, Intel Xeon).", "melt and quench of the film with PET-MAD, 16 runs (145 atoms): 2,393 to 2,933 s each on 4 vCPUs (AMD EPYC).", "relaxation of the sheet on the film with PET-MAD and D3, 16 runs (181 atoms): 491 to 1,113 s each on 4 vCPUs (AMD EPYC).", "r²SCAN+rVV10 relaxation of the stack in our DFT code, 16 runs (181 atoms): 78 to 226 s each on 16 vCPUs (AMD EPYC, Intel Xeon)."]}